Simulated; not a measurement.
{"formula": "PtSi", "space_group": "P4/nmm", "property": "Bader charges", "method": {"name": "r²SCAN, with Bader's analysis of the density", "program": "our DFT code", "known_error": "In our tests on over 100 crystals, our DFT code's and VASP's mean charges of an element differed by 0.01 e in the median, and by about 0.3 e at most, in perchlorates, where our DFT code's match a calculation with all the electrons."}, "notes": ["A Bader charge is not an oxidation state: in a salt it's usually smaller, and in an alloy it also counts how the atoms share the space.", "Our own script averages the atoms' charges, and gives any maximum of the density on a bond between two like atoms of a non-metal or metalloid to those atoms.", "Electrons between the atoms, as in an electride, count as an atom's unless the density has a maximum there.", "The values leave out spin–orbit coupling."], "values": {"mean_charges_e": {"Pt": -1.16, "Si": 1.16}, "mean_basin_volumes_Å3": {"Pt": 19.3, "Si": 9.7}}, "structure": {"origin_choice": 2, "cell": {"a": 3.43, "c": 4.937}, "sites": [["Pt", "2c", 0.25, 0.25, 0.1783], ["Si", "2c", 0.25, 0.25, 0.6674]], "relaxed_in": "r²SCAN", "starting_structure": "a calculated one from the Alexandria database"}, "ground_state": {"method": "r²SCAN", "program": "our DFT code", "energy_above_hull_meV_per_atom": 71, "magnetic_order": "none"}, "notes_on_the_results": {"notes": ["The remaining notes are on the crystal's structure and ground state.", "The crystal lies 71 meV per atom above another structure of this formula, a measured one (COD 2106969) in space group Pnma."]}, "run_times": {"this_property": ["Our DFT code, r²SCAN single point with Bader charges (4 atoms, 3,528 k-points): 17 s on 4 vCPUs (Intel Xeon)."]}}